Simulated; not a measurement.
{"formula": "FeNi12Si3", "space_group": "P4/mmm", "property": "magnetic ground state among collinear orders", "method": {"name": "r²SCAN", "program": "dft", "known_error": "On metals of V to Ni other than oxides and halides in our tests, it told rightly whether a magnet has a net moment or is an antiferromagnet in 82 of 96, made strong magnets' net moments 14% too large on average, and gave moments to 13 of 22 that have no magnetic order. Its competing phases and elements may have used any of our builds. Put on one zero, their energies agreed within 0.13 meV per atom in nine of ten, but about one magnetic run in fifty ended in another state."}, "notes": ["The moments are spins alone, and a site's is that within a sphere whose radius is about 0.4 of its atom's shortest bond.", "A label such as Ni1 counts that element's sites, in the structure's order.", "Moments that are too large can reverse the polarisation's sign, as they do in iron.", "r²SCAN puts the magnetic metals Cr, Fe and Co too low in energy beside many of their compounds, so one that has been made can seem unstable, most of all where that element is among its competing phases.", "In our tests r²SCAN made most magnetic metals' net moments too large, a few by over half. A weak moment can be several times too large, and even a large one may not be real."], "caution": "Some of these results are doubtful; see the notes after them.", "values": {"magnetic_order": "ferromagnetic", "kind_of_order_is_decided_in_this_method": false, "net_moment_μB_per_formula_unit": 6.44, "magnetisation_T": 0.45, "site_moments_μB": {"Fe": 3.24, "Ni1": 0.77, "Ni2": 0.08, "Ni3": 0.23, "Ni4": 0.56, "Ni5": 0.04}, "spin_polarisation_at_fermi_level_percent": -55, "list_of_orders": [{"order": "parallel spins", "energy_meV_per_magnetic_atom": 0}, {"order": "spins opposed in none of the Fe–Fe pairs at 3.48 Å, none at 4.92 Å and all at 13.89 Å", "energy_meV_per_magnetic_atom": 1.7}, {"order": "spins opposed in 1/4 of the Fe–Fe pairs at 3.48 Å, half at 4.92 Å and none at 13.89 Å", "energy_meV_per_magnetic_atom": 35}, {"order": "spins opposed in half of the Fe–Fe pairs at 3.48 Å, half at 4.92 Å and all at 13.89 Å", "energy_meV_per_magnetic_atom": 47}, {"order": "spins opposed in all of the Fe–Fe pairs at 3.48 Å, none at 4.92 Å and none at 13.89 Å", "energy_meV_per_magnetic_atom": 63}]}, "structure": {"cell": {"a": 3.482, "c": 13.887}, "sites": [["Fe", "1a", 0, 0, 0], ["Ni", "1c", 0.5, 0.5, 0], ["Ni", "1d", 0.5, 0.5, 0.5], ["Ni", "2h", 0.5, 0.5, 0.2522], ["Ni", "4i", 0, 0.5, 0.1273], ["Ni", "4i", 0, 0.5, 0.3757], ["Si", "1b", 0, 0, 0.5], ["Si", "2g", 0, 0, 0.2515]], "relaxed_in": "r²SCAN", "starting_structure": "a calculated one from the Alexandria database"}, "ground_state": {"method": "r²SCAN", "program": "dft", "energy_above_hull_meV_per_atom": 12}, "notes_on_the_results": {"notes": ["By their coarse meshes of k-points, the list's energies can be several meV off.", "The polarisation is averaged over about 0.1 eV, and is negative since it favours the minority spin.", "The magnetic order is undecided, since the lowest states are too close to rank with confidence. One of them has opposed spins and no net moment, and the values are for another.", "This is the lowest state found from ten collinear starts. The list's distances and energies, per magnetic atom, are from rougher runs with fewer k-points, on the structure relaxed from parallel spins. With the full k-points, and relaxed only where that promised a gain, the best other state lies 1.7 meV per magnetic atom higher. The list leaves out further states, from +52 up. The atoms that count as magnetic here are all of the Fe and 5/12 of the Ni."]}}